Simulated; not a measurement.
{"formula": "SrWO4", "space_group": "I4_1/a", "property": "a calculation that gave no result", "of": "the paramagnet's gap, local moments and mass enhancement, from its d electrons' repulsion", "method": {"name": "DFT+DMFT, starting from the crystal as relaxed in r²SCAN", "program": "Quantum ESPRESSO 7.5", "settings": {"double_counting": "following", "bands": "pbesol", "kelvin": 600, "anion_u": true}, "in_general": "Dynamical mean-field theory solves open d shells' density–density repulsion by quantum Monte Carlo, without magnetic order, spin–orbit coupling or correlations between atoms. It starts from DFT, with a fixed U lowering anions' p levels. U is from linear response (±0.5 eV), and J 70% of the atom's. Gaps are mostly within 1 eV of measurement (Fe₂O₃'s is nearly doubled), γ within about threefold. Some Mott insulators stay metallic. This calculation starts from PBEsol's bands. In our tests its gaps on r²SCAN's and PBEsol's bands differed by up to about 0.8 eV, either way. On r²SCAN's its γ was lower in 9 of 10 metals, typically by 15%, and so further below measurement in 8. On r²SCAN's bands over a third of the high-spin oxides of Mn, Fe and Co didn't settle, and so got no values. On PBEsol's, the fluoride MnF₂'s gap is 2 to 4 eV too narrow. Quantum ESPRESSO gives the bands and U. TRIQS gives the orbitals and lattice sums, and w2dynamics the Monte Carlo, which TRIQS repeats. Our own scripts run the loop, fit the self-energy, and derive gaps, masses and γ."}, "notes": ["Its times may leave out other runs that it had begun."], "structure": {"origin_choice": 2, "cell": {"a": 5.431, "c": 11.93}, "sites": [["Sr", "4a", 0, 0.25, 0.125], ["W", "4b", 0, 0.25, 0.625], ["O", "16f", 0.1411, 0.015, 0.7076]], "relaxed_in": "r²SCAN", "starting_structure": "a calculated one from the Materials Project"}, "notes_on_the_results": {"notes": ["In PBEsol without spin, the d shell of W has under 0.25 states in the nearest 1.5 eV of the filled bands or of the empty ones. That is this method's cut-off, so it finds no open shell to correlate."]}, "run_times": {"this_calculation": ["Quantum ESPRESSO, PBEsol ground state with its orbital projections (12 atoms): 21 s on 16 vCPUs (AMD EPYC)."]}}